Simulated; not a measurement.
{"material": "amorphous SiO₂/largely crystalline HfO₂ with an oxide layer of 50% La and 50% Nb", "family": "dipole layers between amorphous silica and largely crystalline hafnia", "design": {"dopant": "La", "codopant": "Nb", "share": 50}, "added_cations_1e14_per_cm2": {"La": 3.63, "Nb": 3.63}, "method": "Learned potentials made this structure. NEP89 quenched the two films, and PET-MAD relaxed them, and then, with every mass set to 25 u, melted the middle of the stack at 5000 K, held it at 3200 K for 4.5 ps, cooled it to 1400 K in 9 ps and then to 100 K, and relaxed it. r²SCAN at 500 eV (PAW, Γ point, dipole correction) then relaxed it for up to 12 steps, towards 0.12 eV/Å. Atoms tagged 0 stayed where the potentials put them, and those tagged 2 moved as one body. The undoped stacks' and crystalline oxides' values were calculated beforehand in the DFT code, with the same PAW files. A threshold shift is the vacuum step of a blank, which is the same stack with a layer of HfO₂, less this stack's.", "check_against_measurements": "This method missed its check: for six elements, differences between mean shifts were 0.32 V off, where 0.25 was allowed and predicting no change gives 0.44. That supports a large change's direction, and not its size. The other quantities are unchecked. No measured shift was compared for Nb.", "limits": "There is no silicon channel, gate metal or fixed charge, and the layer was put at the interface by hand. The potentials have no explicit long-range electrostatics. PET-MAD's energies favour large dipoles more than r²SCAN's do, so it probably exaggerates differences between layers. The slab's free faces can set its gap. The melt's height is fixed by an assumed volume for each oxide, which the added thickness mostly repeats.", "note": "This is one small glass. Its step scatters from glass to glass by 0.6 to 1.2 V, depending on the layer, so only the mean of many is a prediction. A state's shares are as the DFT code divides it among the atoms, and another division would give other shares.", "zero_of_the_shifts": "The blank only adds HfO₂ to HfO₂, which should shift nothing, yet its vacuum step lies 0.26 ± 0.05 V from that of the stack with no layer, for an unknown cause. So the zero of these shifts is unsure by about that much, and those from the blank were mostly more negative than the measured ones.", "threshold_shift_of_all_cells_V": {"mean": -0.347, "standard_error": 0.067, "cells": 127, "mean_from_the_stack_with_no_layer": -0.077}, "r2SCAN": {"vacuum_step_hafnia_less_silica_eV": -1.674, "slab_gap_eV": 3.814, "highest_filled_state_shares": {"Si": 0.02, "O": 0.95, "Hf": 0.0, "La": 0.02, "Nb": 0.0}, "lowest_empty_state_shares": {"Si": 0.01, "O": 0.32, "Hf": 0.02, "La": 0.02, "Nb": 0.64}, "threshold_shift_V": 0.148, "largest_force_left_eV_per_angstrom": 0.084, "dopants": {"La": {"effective_coordination_number": 5.12, "oxygen_bond_angstrom": 2.424, "share_of_its_oxygens_on_Si": 0.58, "share_of_its_oxygens_on_Hf": 0.21}, "Nb": {"effective_coordination_number": 4.33, "oxygen_bond_angstrom": 1.905, "share_of_its_oxygens_on_Si": 0.19, "share_of_its_oxygens_on_Hf": 0.44}}, "Si_O_Si_bridges": 42, "oxygens_on_one_Si": 12, "O_O_bonds": 0}, "structure_from_the_learned_potentials": {"cell_angstrom": [10.5, 10.5, 30.0], "elements": "Si Si O O Si O Si O Si Si O O O O O O Si O O Si O O Si O O O O O Si O O O O Si O O Si Si O O Si O Si Si O O Si Si O O O O O O Si O O O O O O O Si O O Si O Si Si O O Si O O O Hf Hf O Hf Hf O Hf Hf O O O O O O Hf O O O O O O O O O Hf Hf O O O Hf Hf O O O Hf O O O O Hf O Hf O O Hf Hf O Hf Hf Hf Hf O O O O O Hf O Hf O O O O O Hf O O O Hf O O La La La O O O Nb O La Nb O O Nb O O O O O O O Nb O", "tags": "101011110001111000100001101100000001100111100011101010011100011000010001112212221112122122111221222121121112122221211122121121211122221121211122111111111111111111111111", "positions_angstrom": [[10.101, 5.163, 10.79], [3.743, 7.962, 6.313], [8.447, 9.273, 20.85], [6.683, 7.696, 8.208], [7.424, 5.747, 11.842], [1.225, 7.896, 9.621], [7.903, 9.814, 11.196], [2.72, 5.63, 9.38], [7.82, 4.75, 7.366], [2.595, 2.684, 7.642], [5.491, 1.182, 6.479], [4.568, 0.24, 13.657], [6.38, 4.659, 12.4], [8.142, 0.864, 11.531], [6.672, 9.726, 10.092], [7.615, 5.301, 8.884], [2.109, 6.927, 8.622], [10.08, 1.79, 8.478], [6.582, 6.594, 10.704], [6.416, 6.373, 9.092], [4.412, 10.348, 8.441], [3.906, 3.559, 7.961], [4.159, 0.345, 6.905], [6.614, 7.79, 14.847], [9.121, 8.62, 14.591], [9.396, 4.462, 7.202], [5.171, 2.481, 12.489], [4.576, 0.512, 10.932], [6.806, 7.455, 6.596], [1.114, 6.364, 7.49], [6.284, 1.548, 8.975], [2.072, 2.208, 9.078], [2.573, 7.153, 5.46], [4.028, 4.717, 9.082], [5.128, 5.672, 8.429], [0.101, 3.889, 9.922], [10.069, 7.97, 9.703], [6.64, 1.864, 7.41], [7.368, 5.939, 6.34], [3.89, 4.706, 13.128], [1.043, 1.66, 12.521], [8.665, 4.691, 11.496], [8.275, 2.954, 15.934], [9.496, 8.738, 6.668], [3.752, 9.564, 6.013], [1.523, 3.654, 6.969], [4.223, 1.17, 12.358], [0.547, 2.355, 9.634], [4.519, 4.159, 10.526], [0.493, 5.216, 5.273], [2.987, 7.49, 18.897], [6.892, 3.44, 7.133], [2.673, 1.62, 12.456], [9.544, 8.254, 8.229], [1.056, 6.641, 5.898], [9.594, 6.463, 9.986], [9.268, 9.009, 10.675], [0.478, 1.497, 10.982], [3.296, 7.754, 7.877], [2.926, 1.389, 6.751], [8.011, 1.134, 7.013], [0.311, 0.519, 13.371], [4.908, 4.047, 12.111], [10.473, 7.84, 5.715], [5.292, 7.533, 5.98], [9.605, 1.288, 6.984], [10.063, 10.273, 6.603], [5.499, 0.257, 9.62], [0.107, 3.94, 6.265], [7.954, 8.522, 6.126], [10.096, 2.412, 5.876], [7.858, 8.11, 13.772], [3.17, 2.218, 20.855], [0.5, 9.281, 21.078], [1.879, 4.024, 22.91], [8.598, 0.523, 24.292], [6.721, 2.248, 19.098], [4.597, 7.529, 22.717], [3.352, 0.525, 24.302], [6.013, 2.275, 23.192], [5.642, 7.568, 19.003], [1.724, 9.217, 19.266], [1.718, 2.059, 19.339], [9.849, 4.028, 22.706], [8.119, 0.823, 19.44], [9.848, 0.526, 22.71], [4.648, 2.279, 24.668], [5.725, 9.255, 21.028], [4.598, 0.529, 22.714], [0.765, 5.775, 23.192], [1.592, 8.945, 17.174], [2.645, 3.939, 19.075], [4.346, 6.436, 16.434], [9.847, 7.527, 22.707], [1.878, 7.527, 22.912], [5.62, 0.466, 19.037], [9.896, 2.278, 24.666], [7.456, 9.276, 24.716], [7.455, 5.771, 24.721], [6.984, 9.305, 19.363], [6.013, 9.275, 23.194], [6.794, 5.983, 17.213], [5.442, 4.021, 18.856], [2.205, 2.276, 24.727], [9.544, 7.55, 20.62], [9.676, 0.373, 20.627], [2.3, 0.46, 15.411], [2.206, 9.276, 24.726], [4.287, 8.965, 16.335], [3.35, 7.526, 24.304], [7.127, 0.525, 22.9], [4.598, 4.033, 22.716], [1.878, 0.526, 22.914], [0.454, 7.539, 19.228], [0.765, 2.275, 23.195], [7.958, 3.787, 19.644], [6.997, 5.792, 19.365], [5.737, 5.759, 20.971], [9.897, 9.272, 24.666], [8.602, 7.522, 24.293], [9.645, 4.206, 20.613], [7.454, 2.273, 24.715], [4.312, 0.475, 20.576], [4.341, 7.52, 20.552], [0.764, 9.275, 23.195], [1.722, 5.865, 19.386], [7.128, 4.026, 22.902], [8.462, 5.829, 20.888], [8.928, 1.628, 15.286], [2.025, 4.004, 15.608], [7.124, 7.523, 22.908], [3.35, 4.025, 24.303], [9.896, 5.773, 24.663], [8.601, 4.023, 24.291], [3.226, 5.778, 20.792], [8.122, 7.514, 19.146], [4.647, 5.776, 24.678], [6.934, 9.09, 17.299], [2.204, 5.776, 24.723], [4.238, 3.982, 20.541], [0.51, 5.754, 21.089], [0.134, 4.485, 18.883], [4.649, 9.278, 24.672], [6.01, 5.773, 23.199], [3.194, 9.22, 20.762], [7.307, 2.747, 17.22], [8.555, 2.477, 12.93], [10.461, 10.25, 15.44], [1.763, 5.199, 13.592], [7.266, 3.608, 14.845], [0.214, 2.307, 20.874], [1.023, 2.307, 17.449], [2.637, 7.478, 16.545], [0.688, 5.701, 11.793], [5.33, 4.109, 16.238], [4.037, 0.253, 15.51], [8.046, 6.684, 12.982], [1.589, 5.932, 17.275], [6.005, 7.641, 16.618], [9.543, 4.017, 16.181], [2.015, 7.336, 14.885], [4.682, 1.802, 16.242], [0.451, 3.093, 13.032], [5.736, 2.313, 20.974], [2.911, 0.496, 19.006], [7.391, 9.124, 12.592], [0.78, 4.045, 16.918], [0.391, 0.333, 19.071]]}, "structure_after_r2SCAN": {"cell_angstrom": [10.5, 10.5, 30.0], "elements": "Si Si O O Si O Si O Si Si O O O O O O Si O O Si O O Si O O O O O Si O O O O Si O O Si Si O O Si O Si Si O O Si Si O O O O O O Si O O O O O O O Si O O Si O Si Si O O Si O O O Hf Hf O Hf Hf O Hf Hf O O O O O O Hf O O O O O O O O O Hf Hf O O O Hf Hf O O O Hf O O O O Hf O Hf O O Hf Hf O Hf Hf Hf Hf O O O O O Hf O Hf O O O O O Hf O O O Hf O O La La La O O O Nb O La Nb O O Nb O O O O O O O Nb O", "tags": "101011110001111000100001101100000001100111100011101010011100011000010001112212221112122122111221222121121112122221211122121121211122221121211122111111111111111111111111", "positions_angstrom": [[10.196, 5.179, 10.752], [3.743, 7.962, 6.313], [8.152, 9.11, 20.66], [6.683, 7.696, 8.208], [7.463, 5.644, 11.775], [1.24, 7.918, 9.611], [7.862, 9.722, 11.169], [2.722, 5.631, 9.366], [7.82, 4.75, 7.366], [2.595, 2.684, 7.642], [5.491, 1.182, 6.479], [4.462, 0.078, 13.604], [6.526, 4.377, 12.127], [8.066, 0.765, 11.532], [6.681, 9.675, 10.013], [7.615, 5.301, 8.884], [2.109, 6.927, 8.622], [10.08, 1.79, 8.478], [6.587, 6.552, 10.709], [6.416, 6.373, 9.092], [4.412, 10.348, 8.441], [3.906, 3.559, 7.961], [4.159, 0.345, 6.905], [6.383, 7.69, 14.73], [8.916, 8.536, 14.576], [9.396, 4.462, 7.202], [5.133, 2.33, 12.44], [4.561, 0.394, 10.902], [6.806, 7.455, 6.596], [1.114, 6.364, 7.49], [6.284, 1.548, 8.975], [2.072, 2.208, 9.078], [2.573, 7.153, 5.46], [4.028, 4.717, 9.082], [5.128, 5.672, 8.429], [0.164, 3.915, 9.86], [10.086, 7.972, 9.696], [6.64, 1.864, 7.41], [7.368, 5.939, 6.34], [4.174, 4.581, 13.299], [1.004, 1.628, 12.484], [8.793, 4.698, 11.48], [8.08, 2.851, 15.781], [9.496, 8.738, 6.668], [3.752, 9.564, 6.013], [1.523, 3.654, 6.969], [4.168, 1.032, 12.319], [0.551, 2.366, 9.615], [4.413, 4.144, 10.569], [0.493, 5.216, 5.273], [2.693, 7.328, 18.713], [6.892, 3.44, 7.133], [2.628, 1.523, 12.396], [9.544, 8.254, 8.229], [1.056, 6.641, 5.898], [9.636, 6.455, 9.952], [9.265, 8.972, 10.686], [0.411, 1.506, 10.953], [3.296, 7.754, 7.877], [2.926, 1.389, 6.751], [8.011, 1.134, 7.013], [0.191, 0.532, 13.311], [4.982, 3.904, 12.088], [10.473, 7.84, 5.715], [5.292, 7.533, 5.98], [9.605, 1.288, 6.984], [10.063, 10.273, 6.603], [5.513, 0.228, 9.6], [0.107, 3.94, 6.265], [7.954, 8.522, 6.126], [10.096, 2.412, 5.876], [7.688, 7.995, 13.73], [2.846, 2.065, 20.666], [0.189, 9.128, 20.88], [1.541, 3.857, 22.714], [8.261, 0.356, 24.095], [6.397, 2.092, 18.858], [4.259, 7.362, 22.52], [3.014, 0.358, 24.105], [5.675, 2.108, 22.995], [5.343, 7.396, 18.793], [1.424, 9.063, 19.083], [1.406, 1.91, 19.149], [9.512, 3.86, 22.509], [7.791, 0.662, 19.268], [9.511, 0.359, 22.513], [4.31, 2.112, 24.471], [5.413, 9.086, 20.839], [4.26, 0.362, 22.517], [0.428, 5.608, 22.995], [1.339, 8.807, 17.0], [2.377, 3.781, 18.869], [4.094, 6.274, 16.254], [9.509, 7.36, 22.51], [1.54, 7.36, 22.715], [5.302, 0.304, 18.845], [9.558, 2.111, 24.469], [7.118, 9.109, 24.519], [7.118, 5.604, 24.524], [6.69, 9.163, 19.191], [5.675, 9.108, 22.997], [6.54, 5.82, 17.035], [5.165, 3.875, 18.676], [1.868, 2.109, 24.53], [9.235, 7.379, 20.413], [9.364, 0.216, 20.424], [2.176, 0.336, 15.301], [1.869, 9.109, 24.53], [4.043, 8.783, 16.25], [3.013, 7.358, 24.107], [6.79, 0.358, 22.704], [4.26, 3.866, 22.52], [1.54, 0.358, 22.717], [0.159, 7.374, 19.035], [0.427, 2.108, 22.999], [7.65, 3.572, 19.509], [6.694, 5.598, 19.171], [5.431, 5.603, 20.782], [9.559, 9.105, 24.47], [8.264, 7.355, 24.096], [9.348, 4.021, 20.409], [7.117, 2.106, 24.518], [3.998, 0.324, 20.379], [4.045, 7.357, 20.348], [0.426, 9.108, 22.998], [1.424, 5.699, 19.209], [6.79, 3.858, 22.705], [8.168, 5.648, 20.665], [8.726, 1.516, 15.148], [1.973, 3.856, 15.5], [6.787, 7.356, 22.711], [3.013, 3.858, 24.106], [9.559, 5.606, 24.466], [8.263, 3.856, 24.094], [2.922, 5.617, 20.605], [7.808, 7.35, 18.97], [4.31, 5.609, 24.481], [6.666, 8.967, 17.149], [1.867, 5.609, 24.526], [3.94, 3.819, 20.334], [0.197, 5.584, 20.894], [-0.109, 4.238, 18.7], [4.312, 9.111, 24.476], [5.673, 5.606, 23.002], [2.891, 9.056, 20.57], [7.111, 2.638, 17.052], [8.53, 2.439, 12.813], [10.295, 10.18, 15.357], [1.902, 5.063, 13.457], [7.098, 3.507, 14.673], [-0.089, 2.13, 20.704], [0.805, 2.132, 17.227], [2.403, 7.327, 16.404], [0.822, 5.725, 11.709], [5.072, 3.982, 15.891], [3.898, 0.096, 15.444], [7.918, 6.53, 13.023], [1.321, 5.784, 17.108], [5.75, 7.491, 16.492], [9.379, 3.889, 15.987], [1.828, 7.165, 14.728], [4.538, 1.654, 16.159], [0.503, 3.097, 12.975], [5.41, 2.144, 20.773], [2.599, 0.343, 18.824], [7.281, 8.964, 12.493], [0.622, 3.888, 16.719], [0.077, 0.178, 18.863]]}, "run_times": ["melt and quench of 2 cells with the learned potential PET-MAD, 64 runs (168 atoms): 2,417 to 5,120 s each on 4 vCPUs (AMD EPYC, Intel Xeon).", "r²SCAN relaxation, 127 runs (168 atoms): 125 to 1,059 s each on 16 vCPUs (AMD EPYC, Intel Xeon).", "HSE06 single point, 4 runs (168 atoms): 414 to 1,059 s each on 16 vCPUs (AMD EPYC, Intel Xeon)."]}